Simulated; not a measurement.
{"formula": "P2S7", "space_group": "P2_1/c", "property": "large polarons", "method": {"name": "r²SCAN+rVV10, by Fröhlich's model and Feynman's solution of it, from the band masses, the Born charges and the vibrations at Γ, with the response to a field in r²SCAN", "program": "dft", "known_error": "In our tests on six simple semiconductors and halides, the electrons' coupling lay within 20% of the value that follows from measurements in five (listed by Devreese, arXiv:cond-mat/0004497) and was half of it in CuCl (whose measured phonon we took from memory), and holes, edges of d or f bands and compounds of Pb, Bi or Po weren't tested."}, "notes": ["Masses are in electron masses, at the polar phonons' energy from each band edge, and α is the Fröhlich coupling. The model leaves out short-range forces, which can trap a carrier whatever its α.", "Here k is in the reciprocal vectors of the cell that is given.", "The remaining notes are on the crystal's structure and ground state.", "The gap in r²SCAN+rVV10 is typically 20 to 30% too narrow, by our tests."], "values": {"electron_frohlich_coupling": 0.812, "electron_polaron_binding_meV": 33, "electron_polaron_mass_m_e": 1.8, "hole_frohlich_coupling": 0.951, "hole_polaron_binding_meV": 39, "hole_polaron_mass_m_e": 2.0, "mean_longitudinal_polar_phonon_meV": 41}, "structure": {"cell": {"a": 6.506, "b": 10.755, "c": 12.64, "beta": 93.64}, "sites": [["P", "4e", 0.02, 0.1824, 0.1005], ["P", "4e", 0.3432, 0.7059, 0.8197], ["S", "4e", 0.0325, 0.6461, 0.8224], ["S", "4e", 0.0766, 0.2204, 0.9414], ["S", "4e", 0.1533, 0.6571, 0.1058], ["S", "4e", 0.2336, 0.0708, 0.1548], ["S", "4e", 0.2875, 0.6205, 0.3942], ["S", "4e", 0.404, 0.7404, 0.6605], ["S", "4e", 0.4476, 0.0969, 0.6187]], "relaxed_in": "r²SCAN+rVV10", "starting_structure": "a calculated one from the Materials Project"}, "ground_state": {"method": "r²SCAN+rVV10", "program": "dft", "energy_above_hull_meV_per_atom": 0, "magnetic_order": "none"}, "notes_on_the_results": {"notes": ["ε∞ is 4.95 and ε₀ is 6.00, and 1/ε∞ − 1/ε₀, as a mean over directions, is 0.0348. The longitudinal polar modes that screen most lie between 17 and 86 meV. One mean stands for them only roughly.", "Electrons, at the zone-boundary point k = (0, 0.5, 0): the conductivity mass is 1.5, and α uses ⟨√m⟩² = 1.5, over 2 bands. Summed over the polar modes, α is 0.81, and with a mean phonon of 41 meV the length √(ħ/2mω) is 7.9 Å. The polaron is bound by 33.4 meV, and its mass is 1.8. With the band's anisotropy, the coupling adds to the polaron's mass, to first order, as α = 1.03 would in a round band. By direction and band, the masses run from about 0.54 to 12 or more, so one mass stands for them only roughly.", "Holes, at a point near k = (0.04, 0.06, 0.28): the conductivity mass is 1.6, and α uses ⟨√m⟩² = 1.9. Summed over the polar modes, α is 0.95, and with a mean phonon of 40 meV the length √(ħ/2mω) is 7.1 Å. The polaron is bound by 38.8 meV, and its mass is 2.0. With the band's anisotropy, the coupling adds to the polaron's mass, to first order, as α = 1.25 would in a round band. By direction and band, the masses run from about 0.76 to 6.7 or more, so one mass stands for them only roughly.", "Each band within 0.12 eV of an edge is calculated out to 0.4 Å⁻¹ from it, and interpolated smoothly between the calculated directions. The conductivity mass is from the carriers' mean squared speed in those bands, by Boltzmann's weights. Their kT is set to two fifths of the phonons' energy, so that a parabolic band's current would be carried at that energy.", "For the coupling and the range of masses, a band is taken as a parabola in each direction, which understates α and the polaron's mass where it flattens further out. Where it doesn't reach the phonons' energy, the parabola is fitted where it comes nearest to that, and is rough. In the coupling, a split-off band counts by its Boltzmann factor at 300 K, or is left out if it's over 0.04 eV away and flat in some direction. A polaron's mass is the conductivity mass times the factor that Feynman's whole solution gives for the ellipsoid that best fits its band."]}, "run_times": {"this_property": ["r²SCAN+rVV10 finite-difference Γ-point phonons with their ground state (36 atoms, 24 k-points): 11 min on 16 vCPUs (AMD EPYC).", "r²SCAN DFPT permittivity and Born charges with their ground state (36 atoms, 24 k-points, further k-points of its own for the field's response): 60 s on 16 vCPUs (AMD EPYC).", "r²SCAN+rVV10 single point with band energies, 3 runs (36 atoms, 12 k-points): from 8 s (bands at 1 k-point) to 1.9 min (bands at 393 k-points) on 16 vCPUs (AMD EPYC), summing to 2.9 min.", "Together these used 3.9 vCPU-hours."]}}